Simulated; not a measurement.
{"formula": "Cd2ZnTe2Se", "space_group": "Cmc2_1", "property": "point defect", "of": {"defect": "Te vacancy"}, "method": {"name": "DD-RSH-CAM supercell at one k-point, with the atoms held where r²SCAN+rVV10 left them after a search in PBEsol, and corrected for its size", "program": "VASP 6.6.1, with our DFT code for the band gap and the permittivities, and pydefect 0.10.1 for the correction", "known_error": "Seven anion vacancies' levels were 0.2 eV from measured ones on average."}, "notes": ["Charges from +2 to −4 were calculated, in a supercell of 48 atoms whose images lie 10.4 Å apart. There, at one mean-value k-point, away from Γ, VASP relaxed 22 defect structures with PBEsol, and then, with r²SCAN+rVV10, the best at each charge that the defect held. A relaxation stops, often at its first step in the second functional, once it is predicted to gain under 4 meV more in the first or 8 meV in the second, and that gain is counted. One that runs out of steps may have up to 50 meV left. The size correction (after Kumagai and Oba) uses a static permittivity of 10.0 to 10.5 by axis.", "VASP then ran DD-RSH-CAM on six of the defect's structures and on the perfect cell, with the atoms held. Those are the states that were stable in r²SCAN or might become so, and the hybrid hasn't tested any other charge. The valence-band top is the perfect cell's highest level, moved by r²SCAN's step from its k-point to the true top, and the gap of 2.2 eV is DD-RSH-CAM's by our DFT code. These values leave out spin–orbit coupling, which narrows the ground state's gap by 0.20 eV. DD-RSH-CAM's share of exact exchange falls from 100% at short range to 14% at long range, which is the inverse of the crystal's electronic permittivity, and is half way between at 0.4 Å.", "Only the nearest neighbours are listed, so longer bonds may be left out.", "The remaining notes are on the crystal's structure and ground state.", "The gap in r²SCAN+rVV10 is typically 20 to 30% too narrow, by our tests.", "With spin–orbit coupling a gap in r²SCAN+rVV10 is usually too narrow, so it needn't be nearer the real one than the gap without."], "caution": "Some of these results are doubtful; see the notes after them.", "values": {"host_band_gap_eV": 2.2, "stable_charges": [2, 0], "transition_levels": [{"charges": "+2/0", "above_valence_band_eV": 1.07, "below_conduction_band_eV": 1.14}]}, "structure": {"cell": {"a": 13.283, "b": 7.594, "c": 7.158}, "sites": [["Cd", "8b", 0.1564, 0.1779, 0], ["Zn", "4a", 0, 0.3558, 0.4768], ["Te", "8b", 0.1562, 0.1794, 0.6063], ["Se", "4a", 0, 0.3562, 0.1321]], "relaxed_in": "r²SCAN+rVV10", "starting_structure": "a calculated one from the Alexandria database"}, "ground_state": {"method": "r²SCAN+rVV10", "program": "our DFT code", "energy_above_hull_meV_per_atom": 30, "magnetic_order": "none"}, "notes_on_the_results": {"notes": ["As the Fermi level rises through the gap, the defect's charge goes from +2 to 0. (+2/0) lies 1.07 eV above the valence-band top and 1.14 eV below the conduction-band bottom. It takes more than one electron at once (negative U), and there the charge +1 lies 0.42 eV higher. No negative state was found to be stable in the gap (though the crossing (0/−2) lies only 0.06 eV inside the conduction band).", "Counting from the valence-band top, the study from r²SCAN+rVV10's energies, in HSE06's gap of 1.7 eV, has (+2/0) at 0.68 eV. That puts (+2/0) 1.07 eV below HSE06's conduction-band bottom.", "At a charge of +2, its nearest Zn (at first 2.64 Å away) moves about 0.55 Å outwards, and its 3 nearest Cd (at first 2.82 Å away) move about 0.65 Å outwards. At a charge of 0, one Cd atom nearby moves 1.3 Å towards the site, and then has 2 Cd at 2.90 to 2.97 Å, 2 Te at 2.91 Å and 1 Se at 3.47 Å.", "At a charge of −1, DD-RSH-CAM leaves a force of 0.8 eV/Å, net of any in the perfect cell, on an atom of a localised state that misses being stable by 0.17 eV, so that state might gain up to some tenths of an eV by relaxing."]}, "run_times": {"this_property": ["Our DFT code, r²SCAN DFPT permittivity and Born charges with their ground state (12 atoms, 72 k-points, 6×6×6 k-mesh for the density and further k-points of its own for the field's response): 8.9 min on 4 vCPUs (Intel Xeon 6975P-C).", "Our DFT code, RPA@r²SCAN dielectric matrix at one q-point with its ground state (12 atoms, 2 k-points, 1,506 empty bands, 150 eV screening cutoff): 56 s on 16 vCPUs (AMD EPYC).", "Our DFT code, DD-RSH-CAM single point (12 atoms, 48 k-points): 4.2 min on 16 vCPUs (AMD EPYC).", "Our DFT code, r²SCAN single point, 2 runs (12 atoms): 11 s (36 k-points) and 20 s (120 k-points) on 4 vCPUs (AMD EPYC 9R45).", "Our DFT code, r²SCAN single point with band energies, 3 runs (12 atoms): from 31 s (64 k-points, bands at 4 k-points) to 43 s (36 k-points, bands at 51 k-points) on 4 vCPUs (Intel Xeon), summing to 1.9 min.", "Our DFT code, HSE06 single point (12 atoms, 48 k-points): 3.2 min on 16 vCPUs (AMD EPYC).", "Our DFT code, r²SCAN DFPT Γ-point phonons, permittivity and Born charges with their ground state (12 atoms, 72 k-points, 6×6×6 k-mesh for the density and further k-points of its own for the field's response): 3.8 min on 16 vCPUs (Intel Xeon).", "pydefect, finite-size charge corrections, 35 runs: 2 to 4 s each on 4 vCPUs, summing to 93 s.", "Its runs, timed or not, include those on the perfect crystal, and the semilocal search for the defect's structures."]}}